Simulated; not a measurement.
{"formula": "Mg14AgGa", "space_group": "Amm2", "property": "orbital make-up of the electronic states", "method": {"name": "r²SCAN, with Löwdin's projections of the states", "program": "our DFT code", "known_error": "In our tests on 61 crystals, our DFT code and VASP agreed within 0.05 eV on a centre and 1 point on a share nine times in ten, but another choice of orbitals often changes a share by 10 to 60% of itself, and typically moves a centre by 0.1 eV, or by 0.3 for an early metal's d and 0.7 for a metal's p."}, "notes": ["Our DFT code projects the states on free atoms' orbitals, made orthogonal by Löwdin's method, and our own script averages over energy, so counts and shares are approximate.", "A shell's centre is the mean energy of the middle 80% of its filled states, over all its element's atoms, and its marks are the means around their 10% and 90% points. Its count includes its share of the bonds, so a formally empty shell has one too.", "Energies are from the Fermi level, and states are counted down to −12 eV, or −17 for Ga 4s and Ga 4p. A shell may have gaps between its marks, so its centre is a mean and needn't be a level. Weight in a distant band can pull a mark far out, and the centre too.", "Densities of states are of both spins, and are converged to about 5%, except beside narrow peaks and in dips. Those at the Fermi level are averaged over about 0.1 eV, so beside a steep edge they take in its tail."], "caution": "Some of these results are doubtful; see the notes after them.", "values": {"filled_shells": {"Ag 4d": {"electrons_per_atom": 9.9, "centre_eV": -5.25, "lower_mark_eV": -5.5, "upper_mark_eV": -4.6}, "Ga 4s": {"electrons_per_atom": 1.8, "centre_eV": -6.07, "lower_mark_eV": -7.9, "upper_mark_eV": -1.9}, "Ga 4p": {"electrons_per_atom": 3.5, "centre_eV": -2.7, "lower_mark_eV": -5.4, "upper_mark_eV": -0.7}}, "states_at_the_fermi_level_per_eV_per_atom": 0.36, "mean_states_per_eV_per_atom_in_ranges_from_the_fermi_level": {"−1.5 to 0 eV": 0.36, "−0.3 to 0 eV": 0.35, "0 to 0.3 eV": 0.37, "0 to 1.5 eV": 0.42}, "shares_at_the_fermi_level_percent": {"Ga 4p": 8, "Ga 4s": 1, "Ag 4d": 1, "the rest": 90}, "states_at_the_fermi_level_per_eV_per_atom_of_its_element": {"Ag 4d": 0.036, "Ga 4s": 0.078, "Ga 4p": 0.47}}, "structure": {"cell": {"a": 10.076, "b": 6.366, "c": 10.71}, "sites": [["Mg", "2a", 0, 0, 0.0001], ["Mg", "2a", 0, 0, 0.5], ["Mg", "4c", 0.2508, 0, 0.1748], ["Mg", "4c", 0.2516, 0, 0.6749], ["Mg", "4d", 0, 0.25, 0.7531], ["Mg", "4e", 0.5, 0.25, 0.103], ["Mg", "8f", 0.2658, 0.2495, 0.921], ["Ag", "2b", 0.5, 0, 0.8423], ["Ga", "2b", 0.5, 0, 0.3422]], "relaxed_in": "r²SCAN", "starting_structure": "a calculated one from the Alexandria database"}, "ground_state": {"method": "r²SCAN", "program": "our DFT code", "energy_above_hull_meV_per_atom": 50, "magnetic_order": "none"}, "notes_on_the_results": {"notes": ["Within 1.5 eV of the Fermi level the density of states, per eV and atom and averaged over about 0.1 eV, is highest (0.47) at +0.90 eV. Within 1.5 eV of the Fermi level it is lowest (0.31) at −0.45 eV.", "The rest of the states lies in shells that aren't named, such as most elements' outer s, or in no orbital, as between the atoms. At the Fermi level it is so large that the named shells are a poor description. Most metals' empty p shells aren't projected on, so their neighbours' counts and shares take in part of that weight."]}, "run_times": {"this_property": ["Our DFT code, r²SCAN single point with density of states (16 atoms, 196 k-points, 1,008-point k-mesh for the density of states): 83 s on 16 vCPUs (Intel Xeon)."]}}